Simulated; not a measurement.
{"formula": "NpCl2F5", "space_group": "P-1", "property": "refractive index and optical absorption", "method": {"name": "r²SCAN+rVV10 by independent particles, moved to HSE06's gap, without excitons, local fields, phonons or spin–orbit coupling", "program": "dft", "known_error": "We have no test on magnets, and in our tests on 54 other crystals with direct gaps over 1.2 eV, it missed the refractive index measured below the gap by 3% on average."}, "notes": ["Spin–orbit coupling, which is left out, splits a partly filled f shell, and may change the gap and this spectrum markedly.", "The onsets share the error of HSE06's gap. We have no test on such magnets, and in our tests on four magnetic dioxides of actinides HSE06 missed the measured gap by 0.3 eV on average.", "The remaining notes are on the crystal's structure and ground state.", "A partly filled 5f shell has several states in r²SCAN, and a calculation can end in one that is up to 0.1 eV per atom above the lowest, with another gap and another ranking of the magnetic orders.", "The ground state's moments on neptunium are the spins alone, without the orbital moments that spin–orbit coupling brings. The real moments on neptunium, and their order, may be quite different, or they may vanish.", "r²SCAN puts the filled 5f levels of neptunium too high and the empty ones too low, so the real gap may be much wider than r²SCAN's, as it was by 1.5 to 2 eV in our tests of three dioxides.", "r²SCAN+rVV10 can choose the wrong magnetic order, or give one to a crystal that really has none."], "caution": "Some of these results are doubtful; see the notes after them.", "values": {"refractive_index_at_long_wavelengths": 1.73, "electronic_permittivity": 3.02, "refractive_index_at_589_nm": 1.79, "refractive_index_at_589_nm_by_polarisation": {"at 20° from b": 1.67, "nearly perpendicular to the ab plane": 1.7, "at 10° from a": 2.01}, "birefringence_at_long_wavelengths": 0.258, "birefringence_at_589_nm": 0.335, "abbe_number": null, "onset_of_direct_absorption_at_1_per_μm_eV": 2.63, "onset_above_band_gap_eV": 0.87, "onset_of_direct_absorption_at_10_per_μm_eV": 3.53, "direct_absorption_at_589_nm_per_μm": 0.45, "efficiency_of_an_ideal_solar_cell_0.5_μm_thick_by_direct_absorption_percent": 12.4}, "structure": {"cell": {"a": 4.52, "b": 4.99, "c": 7.761, "alpha": 100.09, "beta": 84.4, "gamma": 63.28}, "sites": [["Np", "1a", 0, 0, 0], ["Cl", "2i", 0.2511, 0.4114, 0.4681], ["F", "1d", 0.5, 0, 0], ["F", "2i", 0.0123, 1.0636, 0.7535], ["F", "2i", 0.2469, 0.5415, -0.112]], "relaxed_in": "r²SCAN+rVV10", "starting_structure": "a calculated one from the Alexandria database"}, "ground_state": {"method": "r²SCAN+rVV10", "program": "dft", "energy_above_hull_meV_per_atom": 48, "magnetic_order": "antiferromagnetic", "kind_of_order_is_decided_in_this_method": false}, "notes_on_the_results": {"notes": ["Every transition is moved up by 1.11 eV, which makes the least direct gap 1.76 eV, as in HSE06. That is also its band gap.", "The transition across r²SCAN+rVV10's least direct gap is forbidden or nearly so: its Kane energy 2|p|²/m is under 0.01 eV. The first transition at that point whose mean Kane energy is 1 eV or more lies 1.75 eV higher.", "Direct absorption that is under 1 per μm, but can still matter in a thick piece, begins at the least direct gap of 1.76 eV.", "Some polarisation reaches 1 per μm at 2.20 eV, and each has done so by 3.44 eV. But they don't all reach it at once until 4.98 eV.", "Up to 9 eV, the mean ε₂, smoothed by 0.1 eV, has peaks of 2.8 at 3.7 eV, 2.2 at 5.5 eV and 3.6 at 8.7 eV.", "Light of 589 nm lies above the direct gap, so the index there is the real part of a complex one, which we haven't tested and which can change fast with the wavelength. The mean index rises by 0.0356 from 656 to 486 nm, for an Abbe number of 22.3, which doesn't count, since the crystal absorbs at or near those wavelengths.", "The mean indices, the absorption, its onsets and the efficiency are from n and k averaged over the three principal polarisations, whose permittivities are the eigenvalues of the complex tensor. The electronic permittivity is the mean of those eigenvalues in the static limit, and so needn't be the mean index squared. At 589 nm the three polarisations have indices of 1.67, 1.70 and 2.01, and coefficients 4πk/λ of 0.37, 0.73 and 0.24 per μm. The onsets that are given for single polarisations are for linear ones, which needn't be these. Where the polarisations differ much, a real film or powder can be far from their mean, depending on its grains' size and orientation.", "Sunlight (AM1.5G) offers 20.6 mA/cm² above the band gap of 1.76 eV, of which a film 500 nm thick on a mirror, with no reflection at its front, absorbs 9.3. With only the radiative loss of a perfect absorber with that gap, a film's efficiency would be 12.4%. That is as uncertain as the absorption near the edge.", "The shift exceeds the gap that it corrects, so the strength of the absorption near the edge is uncertain. Where that absorption is strong, the index is uncertain too, even at long wavelengths. A first run for the spectrum, which isn't listed, settled in another electronic state. It was repeated from the ground state's saved density, and its time includes finding that density again. That density is from an SCF without the optical output, with a smearing of 0.05 eV, starting moments of up to 2.25 μB (the ground state's reach 1.73) and the setting mixing: {negative_modes: turned}. The listed iterations are the optical run's alone. In a magnet one shift for all transitions is crude, and those within an ion's own shell, which colour many such crystals, are missing. Local fields would lower the index and the absorption most for light polarised perpendicular to its chains. With Np, spin–orbit coupling could lower the edge by anything from almost nothing to about 1.2 eV, and no value from this spectrum is corrected for that. If p, d or f levels of Np form a band edge, spin–orbit coupling mixes them, which can brighten a weak or forbidden transition, though not one that parity forbids, and can shrink the spread between polarisations. r²SCAN+rVV10 misplaces the f levels of Np, so the transitions from or to them are unreliable.", "The remaining notes are on the crystal's structure and ground state.", "The crystal's relaxation moved far from the starting structure.", "The magnetic order is undecided, since the lowest states are too close to rank with confidence.", "A run with spin–orbit coupling can settle in several states, so it was started both afresh and from the saved density of a run without the coupling. The start from the density gives the values with the coupling, since it ended 25 meV per Np atom below the fresh start, which had a gap of 0.58 eV. These starts can't rule out a still lower state. Each run that read the density was on the DFT code, and its time includes a repeat of the run that saved it."]}, "run_times": {"this_property": ["HSE06 single point with band energies, 2 runs (16 atoms, 36 k-points, bands at 6 k-points, spin-polarised): 6.3 to 9.8 min each on 16 vCPUs.", "PBEsol+U single point, 2 runs (16 atoms, 12 k-points, spin-polarised): 17 to 23 s each on 4 vCPUs (Intel Xeon).", "PBEsol+U search for the lowest filling of the orbitals (16 atoms, 12 k-points, spin-polarised, light settings): 55 s on 4 vCPUs (Intel Xeon).", "r²SCAN+rVV10 single point with independent-particle optics, 2 runs (16 atoms, 160 k-points, spin-polarised): 2.2 min (1 k-point for the optics, 47 empty bands) and 26 min (84 empty bands, k·p interpolation between the k-points) on 16 vCPUs.", "Together these used 12 vCPU-hours."]}}